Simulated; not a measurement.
{"formula": "Pd2SnBi", "space_group": "Pbcm", "property": "relaxed structure and formation energy", "method": {"name": "r²SCAN", "program": "dft", "known_error": "On compounds other than oxides and halides in our tests, it missed measured formation enthalpies by 0.06 eV per atom and volumes by 1.6% on average. Its competing phases and elements may have used any of our builds. Put on one zero, their energies agreed within 0.13 meV per atom in nine of ten, but about one magnetic run in fifty ended in another state."}, "notes": ["A learned potential took the relaxation's first steps, and DFT finished it. No distortion of lower symmetry was looked for, except any that an order of spins or orbitals brings, so the crystal may be unstable against one.", "The values with spin–orbit coupling rest on a further run, with no atom moved. All the others leave it out. In our tests on four compounds of Pb, formation energies lay 0.12 eV per atom below measured enthalpies on average without the coupling, and 0.03 below with it.", "The hull is built from a list of measured and predicted phases of these elements, in the same method. Most of those were relaxed by a learned potential and then loosely by DFT, which in a few left the potential's cell as it was.", "In our tests the cohesive energies of 22 transition metals missed by 0.4 eV per atom on average, and a compound carries its elements' errors in proportion.", "Without spin–orbit coupling, which lowers free atoms of Tl, Pb, Bi and Po, the cohesive energy is too high.", "The states at the Fermi level are averaged over about 0.1 eV.", "A label such as Pd1 counts that element's sites, in the structure's order.", "The formation energy is relative to fcc Pd (ferromagnetic in r²SCAN, unlike the real metal; the moments lower that metal by about 10 meV per Pd atom), grey Sn and rhombohedral Bi.", "r²SCAN puts grey tin, the reference for Sn, about 0.1 eV per atom too far below white tin, the metal (against the real difference in Mehl et al., arXiv:2010.07168). So a metal's formation energy can be about 0.1 eV too high for each Sn atom, as our fit to measured intermetallics also finds, with a wide scatter. That changes its energy above the hull only where elemental Sn is a competing phase."], "values": {"formation_energy_eV_per_atom": -0.387, "energy_above_hull_meV_per_atom": 18, "cohesive_energy_eV_per_atom": 3.82, "band_gap_eV": 0.0, "states_at_fermi_level_per_eV_per_atom": 0.47, "unenhanced_sommerfeld_coefficient_mJ_per_K2_per_mol_of_atoms": 1.1, "density_g_per_cm3": 10.51, "volume_Å3_per_atom": 21.35, "magnetic_order": "none", "formation_energy_with_spin_orbit_eV_per_atom": -0.355, "band_gap_with_spin_orbit_eV": 0.0, "states_at_fermi_level_with_spin_orbit_per_eV_per_atom": 0.46, "dimensions_of_bonding": 3, "is_polar": false, "nearest_neighbours_Å": {"Pd–Sn": 2.72, "Pd–Bi": 2.82}, "neighbours": {"Pd1": "4 Sn (2 at 2.72 and 2 at 2.76 Å), 2 Pd at 2.84 Å and 2 Bi at 2.86 Å", "Pd2": "2 Sn at 2.73 Å, 4 Bi (2 at 2.82 and 2 at 2.88 Å) and 2 Pd at 2.84 Å", "Sn": "6 Pd (2 at 2.72, 2 at 2.73 and 2 at 2.76 Å) [distorted trigonal prism]", "Bi": "6 Pd (2 at 2.82, 2 at 2.86 and 2 at 2.88 Å)"}, "shortest_distances_of_other_pairs_Å": {"Bi–Bi": 3.69, "Sn–Sn": 3.69, "Sn–Bi": 3.71}, "lowest_mixture_of_other_formulas": [{"formula": "Pd5Sn3", "space_group": "C2/c", "share_of_atoms": 0.5, "formation_energy_eV_per_atom": -0.523, "structure_is_by_analogy": true}, {"formula": "PdBi2", "space_group": "Fm-3m", "share_of_atoms": 0.375, "formation_energy_eV_per_atom": -0.214, "structure_is_from": "Alexandria"}, {"formula": "PdSn", "space_group": "Pnma", "share_of_atoms": 0.125, "formation_energy_eV_per_atom": -0.503, "structure_is_from": "the Materials Project"}], "energy_above_that_mixture_meV_per_atom": 18}, "structure": {"cell": {"a": 8.344, "b": 7.215, "c": 5.674}, "sites": [["Pd", "4c", 0.1105, 0.25, 0], ["Pd", "4c", 0.6392, 0.25, 0], ["Sn", "4d", 0.1243, 0.5786, 0.25], ["Bi", "4d", 0.3733, 0.0869, 0.25]], "relaxed_in": "r²SCAN", "before_relaxation": {"source": "a calculated one from the Alexandria database", "space_group": "Pbcm", "cell": {"a": 8.306, "b": 7.396, "c": 5.711}, "sites": [["Pd", "4c", 0.1105, 0.25, 0], ["Pd", "4c", 0.6417, 0.25, 0], ["Sn", "4d", 0.1241, 0.5727, 0.25], ["Bi", "4d", 0.3755, 0.0841, 0.25]]}}, "notes_on_the_results": {"notes": ["The PdBi₂ in the mixture lies 18 meV per atom below a measured form, which is in space group C2/m (COD 9012855).", "Another structure of this formula, one from Alexandria in space group Pmmn, lies 4 meV per atom below the crystal, which counts as a tie, and has nearly the same volume.", "No lower state came from starting with parallel spins."]}, "run_times": {"relaxation_and_ground_state": ["The learned potential PET-MAD, first guess at the structure, which DFT may not use (16 atoms): 9 s on 4 vCPUs (AMD EPYC).", "r²SCAN single point, 2 runs (16 atoms): 34 s (120 k-points, light settings) and 41 s (24 k-points, spin-polarised) on 4 vCPUs (Intel Xeon).", "r²SCAN single point, 3 runs (16 atoms): from 24 s (280 k-points) to 32 s (120 k-points, spin-polarised, light settings) on 16 vCPUs (Intel Xeon), summing to 81 s.", "r²SCAN relaxation (16 atoms, 120 k-points, 5 steps): 31 s on 16 vCPUs (Intel Xeon).", "r²SCAN single point with band energies (16 atoms, 144 k-points, bands at 150 k-points): 26 s on 16 vCPUs (Intel Xeon).", "r²SCAN single point with density of states (16 atoms, 60 k-points, 480-point k-mesh for the density of states): 22 s on 16 vCPUs (Intel Xeon).", "r²SCAN+SOC single point with density of states (16 atoms, 60 k-points, 480-point k-mesh for the density of states): 79 s on 16 vCPUs (Intel Xeon).", "Together these used 69 vCPU-minutes."]}}